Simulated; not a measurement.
{"formula": "Pd6Cu2Ge", "space_group": "C2/m", "property": "electric field gradients and quadrupole couplings", "method": {"name": "r²SCAN", "program": "our DFT code", "known_error": "In our tests on 74 crystals, 83 quadrupole couplings of various elements lay typically 10% from the measured ones, and within 25% four times in five, though small ones can be far off."}, "notes": ["The gradients are for atoms at rest. Vzz is the tensor's principal value of largest size. A coupling is the size of eQVzz/h, for the isotope's tabulated quadrupole moment Q (Stone, IAEA, INDC(NDS)-0833, 2021). A site's number counts its element's sites in the structure's order."], "caution": "Some of these results are doubtful; see the notes after them.", "values": {"sites": {"Pd1": {"Vzz_1e21_V_per_m2": 5.89, "asymmetry": 0.3, "isotope": "105Pd", "quadrupole_coupling_size_MHz": 94.0, "highest_NQR_line_MHz": 27.7}, "Pd2": {"Vzz_1e21_V_per_m2": -0.92, "asymmetry": 0.09, "isotope": "105Pd", "quadrupole_coupling_size_MHz": 14.6, "highest_NQR_line_MHz": 4.38}, "Pd3": {"Vzz_1e21_V_per_m2": 4.38, "asymmetry": 0.96, "isotope": "105Pd", "quadrupole_coupling_size_MHz": 69.9, "highest_NQR_line_MHz": 18.6}, "Cu": {"Vzz_1e21_V_per_m2": -0.76, "asymmetry": 0.27, "Vzz_axis": "at 48° to its shortest bond (to Pd)", "isotope": "63Cu", "quadrupole_coupling_size_MHz": 4.03, "highest_NQR_line_MHz": 2.04}, "Ge": {"Vzz_1e21_V_per_m2": 7.31, "asymmetry": 0.76, "isotope": "73Ge", "quadrupole_coupling_size_MHz": 34.6, "highest_NQR_line_MHz": 5.49}}}, "structure": {"cell": {"a": 8.252, "b": 3.986, "c": 7.913, "beta": 101.67}, "sites": [["Pd", "4i", 0.0098, 0, 0.3166], ["Pd", "4i", 0.3376, 0, 0.4446], ["Pd", "4i", 0.3481, 0, 0.0959], ["Cu", "4i", 0.3133, 0, 0.7623], ["Ge", "2a", 0, 0, 0]], "relaxed_in": "r²SCAN", "starting_structure": "a calculated one from the Alexandria database"}, "ground_state": {"method": "r²SCAN", "program": "our DFT code", "energy_above_hull_meV_per_atom": 38, "magnetic_order": "none"}, "notes_on_the_results": {"notes": ["By Löwdin's projections, Cu's d orbitals hold 9.78 electrons, and dxy + dx²−y² − (dxz + dyz)/2 − dz² is 0.00, with z along the axis of Vzz. These counts move charge from anions to cations, so they compare only between sites with like neighbours, and to about 0.03 electron. A positive imbalance makes Vzz more positive, but uneven p orbitals, which aren't counted, often outweigh it.", "The gradient at Pd1, Pd2 and Pd3 is what is left of large parts that cancel. In our repeats of gradients over 0.3 × 10²¹ V/m² that passed our other checks, our DFT code's and VASP's sizes differed by over a quarter at 3 of 36 sites of Pd and 12 of 55 of Pt.", "At Pd1, Pd2, Pd3 and Ge, a coarser mesh of k-points may change the gradient by up to a quarter, or by 0.04 × 10²¹ V/m² where it is small.", "Where the asymmetry is near 1, Vzz's sign and axis say little."]}, "run_times": {"this_property": ["Our DFT code, r²SCAN single point with electric field gradients, 2 runs (9 atoms): 31 s (1,536 k-points) and 67 s (3,456 k-points) on 16 vCPUs (AMD EPYC).", "Our DFT code, r²SCAN single point (9 atoms, 768 k-points): 24 s on 16 vCPUs (AMD EPYC).", "Together these used 33 vCPU-minutes."]}}